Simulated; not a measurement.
{"step": "MoNI* → MoI* + N*", "face": "β-Mo₂N(001)", "about": "Part of a network of reactions for the thermal atomic layer deposition of Mo2N on itself. The slab was cut from the crystal at rev-vdW-DF2's lattice (a = 4.244, c = 7.987 Å), and is 10.3 Å thick, with its lowest 67% of atoms held and Mo and N outermost. In rev-vdW-DF2 it had the lowest surface energy of 12 endings with the film's own formula, of 8 low-index faces that aren't polar, each in its smallest cell. In rev-vdW-DF2's tests of this slab with Cl, CO and an adatom, a finer k-mesh than the energies' moved an energy of adsorption by up to 0.03 eV (1.3%), a wider cell (where the site was the same) by 0.01 eV (0.4%), and more held layers by 0.01 eV (0.6%), where the percentages are of those energies' mean size. In rev-vdW-DF2 3.5% of the bulk crystal's phonon modes are imaginary, down to 125i cm⁻¹, so it may distort, though this slab didn't. By that functional's static energies this ending would take up more N wherever the film is stable, so a lone fragment here binds to a face that would probably be partly covered. Vibrations are taken on a rigid slab, so by the reduced mass the stretch of a bond to one of its N, other than H's, can be a quarter or more too low. The film is taken to be this form of the crystal, though it may grow in another, or be amorphous.", "method": "Plane-wave PAW DFT in our DFT code. rev-vdW-DF2 made the structures and vibrations, from starts that learned potentials proposed, and r²SCAN+rVV10, optB88-vdW and RPBE are single points on those structures. optB88-vdW is close kin to rev-vdW-DF2, so their agreement shows little, and RPBE has no dispersion, so it binds large fragments too weakly. A star marks what is adsorbed. Each fragment is alone in its cell on a clean face, where a film that grows is crowded and rough. Energies are electronic, with no zero-point energy unless they say so. The slab is Mo72N36, with its lowest 72 atoms held, in a cell of 1.08 nm² by 27.5 Å, with a dipole correction. Its k-mesh is 2×2 shifted for structures and 3×3 shifted for energies, which are extrapolated from a Gaussian smearing of 0.2 eV. Each energy had a search for lower electronic states. rev-vdW-DF2's also tested for a magnet, and the other methods have spin only where it found one. Wavenumbers are with the slab held still, so by the reduced mass the stretch of a bond to one of its atoms is too low, by up to about half where that atom is much the lighter. Reactants and products are each at their lowest found, and apart, from runs that aren't among those timed here. Atoms count as bonded within 1.22 times the sum of their covalent radii plus 0.1 Å, and hollows of different stacking aren't told apart.", "search": "The learned potential PET-MAD began 18 scans and 40 guesses with the bonds half made, and refined the lowest, which it also tried at 24 other places. Another learned potential climbed from 32 copies of the lowest tops. A second search began from a low pose of MoNI* that DFT had relaxed, and DFT also tried pulling that apart. DFT tried 1 of the lowest paths, and a lower one may exist. Moves between sites and conformers are taken to be faster than the step. One calculator jumped between all these structures, which is the likely cause of any warning on its trajectory's energy.", "known_errors": ["Against 15 barriers of small molecules on Ru, Rh, Ir and NiAl, derived from measurements (three are those of functionals that match molecular beams, one of them RPBE), the mean absolute error was 0.41 eV (46% of the mean size) in rev-vdW-DF2, 0.50 (55%) in r²SCAN+rVV10, 0.35 (39%) in optB88-vdW and 0.16 (18%) in RPBE. On average rev-vdW-DF2 put the 7 from the gas 0.56 eV (77%) too low, the 5 splittings on the surface 0.29 eV (31%) too low and the 3 recombinations 0.28 eV (22%) too high. In rev-vdW-DF2, 29 differences between them of over 0.2 eV (0.87 on average) were 58% off, and 86% had the right sign. So rev-vdW-DF2 missed our pass mark (0.2 eV and 25%, with differences under 50% off and 85% right in sign). RPBE met it. Trends between faces are barely tested. No measured case had a halogen, a precursor or a large ligand, or was on Mo or a silicide.", "In all 26 whole reactions that were checked against tabulated enthalpies (of metal halides, carbonyls and RuO₄), all four methods put the way from the gaseous precursor to the film too far uphill, by a mean 1.6 to 1.9 eV a molecule (47% to 57% of the mean size). Their spread doesn't show this error, and how it's shared among the steps is unknown.", "A random 162 steps were searched again on PET-MAD alone, about three times as hard and from another seed. In rev-vdW-DF2 its top was over 0.1 eV lower (about 14% of a typical barrier) in 24, and that much higher in 11. Only 10 of the lower ones were converged saddles that lead to the products, and those were at most 0.5 eV lower.", "As a test of the program alone, VASP made r²SCAN+rVV10 single points on the same structures for 1099 steps of smaller fragments without spin. Its barriers differed from our DFT code's by a mean 0.004 eV (0.6% of their mean size), and by at most 0.03."], "outcome": "The top is a saddle that was converged on DFT's forces, with a negative curvature along its mode. DFT relaxations from its two sides gave the structures before and after it. Those could stop at 0.05 eV/Å, so either may be a shelf and no true minimum.", "top_above_the_reactants_eV": {"rev-vdW-DF2": 1.19, "r²SCAN+rVV10": 1.33, "optB88-vdW": 1.22, "RPBE": 1.55, "range": "0.36 eV, 27% of their mean size (0.14 eV without RPBE)"}, "reaction_energy_eV": {"rev-vdW-DF2": 0.48, "r²SCAN+rVV10": 0.61, "optB88-vdW": 0.5, "RPBE": 0.82, "range": "0.34 eV, 56% of their mean size (0.13 eV without RPBE)", "signs": "agree"}, "rates": {"about": "By transition-state theory, at kT/h over the highest in free energy of the top and the two sides, with no tunnelling, diffusion or count of equivalent paths. Where two fragments meet, a constant is per site, and is to be multiplied by both coverages. The adsorbate's atoms vibrate harmonically on a rigid slab, with imaginary modes and those under 50 cm⁻¹ raised to that, which understates the entropy of what is loosely bound.", "°C": [200, 300, 400], "forward": {"rev-vdW-DF2_zero_point_change_to_the_top_eV": -0.04, "rev-vdW-DF2_prefactor_over_the_top_at_300_°C_per_s": "5.0e+12", "log10_rate_constant_per_s": {"rev-vdW-DF2": [0.5, 2.6, 4.2], "r²SCAN+rVV10": [-1.1, 1.4, 3.1], "optB88-vdW": [0.1, 2.4, 3.9], "RPBE": [-3.4, -0.6, 1.4], "range": [3.9, 3.2, 2.8], "range_without_RPBE": [1.6, 1.2, 1.1]}}, "backward": {"rev-vdW-DF2_zero_point_change_to_the_top_eV": -0.02, "rev-vdW-DF2_prefactor_over_the_top_at_300_°C_per_s": "4.3e+12", "log10_rate_constant_per_s": {"rev-vdW-DF2": [5.3, 6.6, 7.5], "r²SCAN+rVV10": [5.1, 6.4, 7.4], "optB88-vdW": [5.2, 6.5, 7.4], "RPBE": [5.0, 6.4, 7.3], "range": [0.3, 0.2, 0.2], "range_without_RPBE": [0.2, 0.2, 0.1]}}}, "in_rev-vdW-DF2": {"apart": {"MoNI*": "Mo to 4 Mo; I to 1 Mo; N to 1 Mo", "MoI*": "Mo to 3 Mo and 1 N; I to 2 Mo", "N*": "N to 4 Mo"}, "along_the_path": {"before": {"eV_against_the_top_on_the_structures_mesh": -0.21, "parting_Mo1–N3_Å": 2.01, "bonded": "Mo to 3 Mo and 1 N; I to 2 Mo; N to 3 Mo"}, "top": {"eV_against_the_top_on_the_structures_mesh": 0.0, "parting_Mo1–N3_Å": 2.55, "bonded": "Mo to 3 Mo and 1 N; I to 2 Mo; N to 4 Mo"}, "after": {"eV_against_the_top_on_the_structures_mesh": -0.23, "parting_Mo1–N3_Å": 3.27, "bonded": "Mo to 3 Mo and 1 N; I to 2 Mo; N to 5 Mo"}}, "at_the_top": {"bonds_to_the_slab_Å": {"Mo1–N(s)": [2.01], "Mo1–Mo(s)": [2.22, 2.79, 3.01], "I2–Mo(s)": [2.96, 3.12], "N3–Mo(s)": [2.08, 2.16, 2.19, 2.39]}, "own_bonds_Å": {"Mo1–I2": 2.84, "Mo1–N3": 2.55}, "bader_charge_e": -1.1, "bader_charges_e": {"Mo1": 0.59, "I2": -0.43, "N3": -1.25}, "work_function_eV": {"clean": 4.15, "with_it": 4.07}, "d_band_centre_of_the_bonded_atoms_when_clean_eV": -0.31, "largest_move_of_a_slab_atom_Å": 0.31, "wavenumbers_cm-1": "123i 42 79 91 157 162 260 353 395", "structure_Å": "Mo1 0.00 0.00 1.49; I2 -2.70 -0.47 2.25; N3 0.81 2.27 0.67; Mo(s) -0.68 1.04 -0.36; N(s) 1.10 -0.82 0.02; Mo(s) 2.25 1.06 -0.20; Mo(s) -0.65 -2.11 -0.23; Mo(s) -3.57 -2.06 -0.30; Mo(s) -3.61 0.84 -0.25; Mo(s) 2.37 3.82 -0.27; Mo(s) -0.40 3.82 -0.24"}}, "run_times": ["a search for a fragment's poses with the learned potential PET-MAD (111 atoms): 685 s on 16 vCPUs (AMD EPYC).", "a search for a step's saddles with the learned potential PET-MAD, 2 runs (111 atoms): 742 to 1,932 s each on 16 vCPUs (AMD EPYC, Intel Xeon).", "rev-vdW-DF2 search for a saddle and its ends in our DFT code, with the learned potential PET-MAD choosing the steps, 4 runs (111 atoms): 526 to 2,425 s each on 16 vCPUs (AMD EPYC, Intel Xeon).", "rev-vdW-DF2 relaxation of a slab in our DFT code (108 atoms): 56 s on 16 vCPUs (AMD EPYC).", "rev-vdW-DF2 single point on a slab in our DFT code, with a search for lower electronic states, 3 runs (108 to 111 atoms): 31 to 1,487 s each on 16 vCPUs (AMD EPYC, Intel Xeon).", "r²SCAN+rVV10 single point on a slab in our DFT code, with a search for lower electronic states, 2 runs (108 to 111 atoms): 227 to 749 s each on 16 vCPUs (AMD EPYC, Intel Xeon).", "optB88-vdW single point on a slab in our DFT code, with a search for lower electronic states, 2 runs (108 to 111 atoms): 92 to 95 s each on 16 vCPUs (Intel Xeon).", "RPBE single point on a slab in our DFT code, with a search for lower electronic states, 2 runs (108 to 111 atoms): 72 to 122 s each on 16 vCPUs (AMD EPYC, Intel Xeon).", "searches for saddles and their ends with a learned potential, and not DFT (111 atoms): 55 s on one shared H100.", "rev-vdW-DF2 force constants of an adsorbate by finite differences in our DFT code (111 atoms): 532 s on 16 vCPUs (AMD EPYC)."]}